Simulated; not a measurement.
{"formula": "TiO2", "space_group": "Pbca", "property": "point defect", "of": {"defect": "interstitial H"}, "method": {"name": "r²SCAN supercell at one k-point, searched from several starting structures in PBEsol, corrected for its size, and set against HSE06's band edges", "program": "VASP 6.6.1, with our DFT code for the band edges and the permittivity, and pydefect 0.10.1 for the correction", "known_error": "This sort of defect wasn't checked systematically, but donors' levels deeper than 0.1 eV were 0.4 eV from measured ones on average, and anion vacancies' 0.6 eV; formation energies were 0.5 eV off for Schottky and Frenkel pairs, nearly all in halides, and a like calculation of neutral oxygen vacancies was 0.8 eV off."}, "notes": ["Charges from +1 to −1 were calculated, in a supercell of 96 atoms whose images lie 10.7 Å apart. There, at one mean-value k-point, away from Γ, VASP relaxed 13 defect structures with PBEsol, and then, with r²SCAN, the best at each charge that the defect held. A relaxation stops, often at its first step in the second functional, once it is predicted to gain under 4 meV more in the first or 8 meV in the second, and that gain is counted. One that runs out of steps may have up to 50 meV left. The size correction (after Kumagai and Oba) uses a static permittivity of 51 to 78 by axis.", "Only its likeliest places were calculated, so a lower one may have been missed. Only the nearest neighbours are listed, so longer bonds may be left out. In such a compound of Ti, HSE06's gap may be too wide as well as too narrow, and the levels' depths err with it. The edges' error also passes into the formation energies of charged states, and of those with a shallow or localised carrier.", "The remaining notes are on the crystal's structure and ground state.", "The gap in r²SCAN is typically 20 to 30% too narrow, by our tests."], "caution": "Some of these results are doubtful; see the notes after them.", "values": {"host_band_gap_eV": 3.87, "stable_charges": [1, 0], "further_charges_may_be_stable": true, "transition_levels": [{"charges": "+1/0", "above_valence_band_eV": null, "below_conduction_band_eV": null}], "formation_energy_with_fermi_level_at_valence_band_top_eV": {"+1": -2.25, "0": null, "-1": 5.97}, "formation_energy_with_fermi_level_in_mid_gap_eV": -0.32, "growth_for_these_energies": {"favours_the_defect": "most", "chemical_potentials_from_elements_at_0_K_eV": {"H": -0.71}, "in_equilibrium_with": ["H₂ gas at 1000 K and 1 bar"]}, "unpaired_electrons": {"+1": 0, "0": 1}}, "structure": {"cell": {"a": 5.135, "b": 9.189, "c": 5.454}, "sites": [["Ti", "8c", 0.1382, 0.129, 0.0944], ["O", "8c", 0.0353, 0.7302, 0.11], ["O", "8c", 0.1829, 0.5103, 0.3511]], "relaxed_in": "r²SCAN", "starting_structure": "a measured one from the Crystallography Open Database"}, "ground_state": {"method": "r²SCAN", "program": "our DFT code", "energy_above_hull_meV_per_atom": 0, "magnetic_order": "none"}, "notes_on_the_results": {"notes": ["Aligned by the mean electrostatic potential, HSE06's valence-band top lies 0.63 eV below r²SCAN's, and its conduction-band bottom 0.51 eV above r²SCAN's, whose gap is 2.72 eV with the supercell's settings. Unless it is said below, a deep level stays put while those edges move, so its depth changes by that edge's shift.", "It isn't known whether the defect can turn negative.", "At a charge of +1, it has 1 O at 0.99 Å. At a charge of 0 the defect has the localised electron. 30% of its orbital is on one Ti, with 19% in all on two more Ti nearby. The first Ti's 6 bonds to O, of 1.89 to 2.07 Å, change by between −0.03 and +0.08 Å.", "At a charge of −1 it or the atoms near it can rearrange, but the best such structure that was found misses being stable by 0.65 eV where it comes nearest: it has 2 Ti at 1.76 Å and 3 O at 1.95 to 2.03 Å.", "The following capture's numbers are only for information, and aren't settled, since the energy of one of its two charges isn't. At a charge of 0 the defect can capture a hole from the valence-band top, which frees 3.71 eV. The atoms then move, by 0.8 amu^½ Å in mass-weighted distance, and give 0.37 eV to phonons, so the emission peaks at 3.34 eV. Of that relaxation, 0.24 eV is the correction for the cell's size, mostly for the ions' polarisation beyond it. The motion and its forces are only those within the cell. By the forces that set off that motion, the phonons' mean energy is 82 meV, and so the Huang–Rhys factor is 4.5. That makes the band 0.41 eV wide at half its height in the cold, and 0.43 eV at 300 K. The two states' parabolas cross 7.5 eV up, which is the classical barrier to capture without light. Any error in HSE06's gap passes into these energies.", "At a charge of 0 the electron is loosely trapped. In our tests such ones came out up to 1.1 eV deeper than in HSE06, so that charge's energy and levels aren't settled.", "These numbers aren't settled, and are only for information. With the Fermi level at the valence-band top, the formation energy came out at 1.45 eV at a charge of 0. A localised carrier's energy is from an orbital of the distorted cell without it, and moves with its band edge from r²SCAN to HSE06. Counted from the valence-band top, the runs put the level (+1/0) at 3.71 eV.", "H₂ is taken as no richer than at 1000 K and 1 bar, and all else is at 0 K. Steam and hydrogen's other gaseous compounds are counted only as solids at 0 K, so in a crystal that hydrogen reduces easily the true formation energy is higher. With the Fermi level less than 2.25 eV above the valence-band top its energy is below zero, so it would form until it had pushed the Fermi level back.", "Another form of this crystal is 5 meV per atom lower, so this one may be unstable to a distortion that this supercell can't hold."]}, "run_times": {"this_property": ["Our DFT code, r²SCAN single point (24 atoms, 36 k-points): 10 s on 4 vCPUs (AMD EPYC).", "Our DFT code, HSE06 single point with band energies (24 atoms, 54 k-points, bands at 1 k-point): 77 s on 16 vCPUs (AMD EPYC).", "Our DFT code, r²SCAN single point with band energies (24 atoms, 72 k-points, bands at 4 k-points): 15 s on 4 vCPUs (AMD EPYC).", "Our DFT code, r²SCAN DFPT Γ-point phonons, permittivity and Born charges with their ground state (24 atoms, 72 k-points, further k-points of its own for the field's response): 79 s on 16 vCPUs (AMD EPYC).", "pydefect, finite-size charge corrections, 20 runs: 2 to 4 s each on 4 vCPUs, summing to 53 s.", "Its runs, timed or not, include those on the perfect crystal, and any on an element, but not those behind its hull of competing phases."]}}